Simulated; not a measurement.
{"formula": "SrMgAg4Sn2", "space_group": "R-3m", "property": "relaxed structure and formation energy", "method": {"name": "r²SCAN", "program": "dft", "known_error": "On alloys and other crystals with few anions or none in our tests, it missed measured formation enthalpies by 0.05 eV per atom and volumes by 1.5% on average. Its competing phases and elements may have used any of our builds. Put on one zero, their energies agreed within 0.13 meV per atom in nine of ten, but about one magnetic run in fifty ended in another state."}, "notes": ["A learned potential took the relaxation's first steps, and DFT finished it. No distortion of lower symmetry was looked for, except any that an order of spins or orbitals brings, so the crystal may be unstable against one.", "The values with spin–orbit coupling rest on a further run, with no atom moved. All the others leave it out.", "The hull is built from a list of measured and predicted phases of these elements, in the same method. Most of those were relaxed by a learned potential and then loosely by DFT, which in a few left the potential's cell as it was.", "In our tests the cohesive energies of 22 transition metals missed by 0.4 eV per atom on average, and a compound carries its elements' errors in proportion.", "The states at the Fermi level are averaged over about 0.1 eV.", "A label such as Ag1 counts that element's sites, in the structure's order.", "The formation energy is relative to fcc Sr (ferromagnetic in r²SCAN, unlike the real metal; the moments lower that metal by about 8 meV per Sr atom), hcp Mg, fcc Ag and grey Sn.", "Our list of phases has no other structure of this formula, so none was compared.", "r²SCAN puts grey tin, the reference for Sn, about 0.1 eV per atom too far below white tin, the metal (against the real difference in Mehl et al., arXiv:2010.07168). So a metal's formation energy can be about 0.1 eV too high for each Sn atom, as our fit to measured intermetallics also finds, with a wide scatter. That changes its energy above the hull only where elemental Sn is a competing phase."], "structure": {"cell": {"a": 4.754, "c": 27.508}, "sites": [["Sr", "3a", 0, 0, 0], ["Mg", "3b", 0, 0, 0.5], ["Ag", "6c", 0, 0, 0.1389], ["Ag", "6c", 0, 0, 0.4029], ["Sn", "6c", 0, 0, 0.2475]], "relaxed_in": "r²SCAN", "before_relaxation": {"source": "a calculated one from the Alexandria database", "space_group": "R-3m", "cell": {"a": 4.804, "c": 27.485}, "sites": [["Sr", "3a", 0, 0, 0], ["Mg", "3b", 0, 0, 0.5], ["Ag", "6c", 0, 0, 0.1385], ["Ag", "6c", 0, 0, 0.4009], ["Sn", "6c", 0, 0, 0.2482]]}}, "values": {"formation_energy_eV_per_atom": -0.206, "energy_above_hull_meV_per_atom": 92, "cohesive_energy_eV_per_atom": 2.89, "band_gap_eV": 0.0, "states_at_fermi_level_per_eV_per_atom": 0.25, "unenhanced_sommerfeld_coefficient_mJ_per_K2_per_mol_of_atoms": 0.6, "density_g_per_cm3": 7.22, "volume_Å3_per_atom": 22.43, "magnetic_order": "none", "formation_energy_with_spin_orbit_eV_per_atom": -0.206, "band_gap_with_spin_orbit_eV": 0.0, "states_at_fermi_level_with_spin_orbit_per_eV_per_atom": 0.26, "dimensions_of_bonding": 3, "is_polar": false, "nearest_neighbours_Å": {"Mg–Ag": 2.67, "Ag–Sn": 2.78, "Sr–Ag": 3.35}, "neighbours": {"Sr": "8 Ag (6 at 3.35 and 2 at 3.82 Å) and 6 Sn at 3.62 Å", "Mg": "8 Ag (2 at 2.67 and 6 at 2.85 Å) [cube]", "Ag1": "3 Mg at 2.85 Å, 4 Sn (1 at 2.99 and 3 at 3.11 Å), 6 Ag (3 at 3.14 and 3 at 3.34 Å) and 1 Sr at 3.82 Å", "Ag2": "1 Mg at 2.67 Å, 3 Sn at 2.78 Å, 3 Ag at 3.34 Å and 3 Sr at 3.35 Å", "Sn": "7 Ag (3 at 2.78, 1 at 2.99 and 3 at 3.11 Å), 3 Mg at 3.53 Å and 3 Sr at 3.62 Å"}, "lowest_mixture_of_other_formulas": [{"formula": "SrAg2Sn2", "space_group": "I4/mmm", "share_of_atoms": 0.521, "formation_energy_eV_per_atom": -0.381, "structure_is_from": "the Materials Project"}, {"formula": "MgAg3", "space_group": "Cmcm", "share_of_atoms": 0.333, "formation_energy_eV_per_atom": -0.13, "structure_is_by_analogy": true}, {"formula": "SrMg2Ag2Sn2", "space_group": "R-3m", "share_of_atoms": 0.146, "formation_energy_eV_per_atom": -0.385, "structure_is_from": "Alexandria"}], "energy_above_that_mixture_meV_per_atom": 92}, "notes_on_the_results": {"notes": ["No lower state came from starting with parallel spins.", "Its electrons could fill whole bands, but these overlap the next by at least 1.82 eV."]}, "run_times": {"relaxation_and_ground_state": ["The learned potential PET-MAD, first guess at the structure, which DFT may not use (8 atoms): 14 s on 4 vCPUs (AMD EPYC).", "r²SCAN single point, 5 runs (8 atoms): from 8 s (50 k-points, spin-polarised) to 14 s (578 k-points) on 4 vCPUs (AMD EPYC), summing to 53 s.", "r²SCAN relaxation, 2 runs (8 atoms, 5 steps): 8 s (256 k-points) and 12 s (578 k-points) on 16 vCPUs.", "r²SCAN single point with band energies (8 atoms, 256 k-points, bands at 154 k-points): 9 s on 16 vCPUs (AMD EPYC).", "r²SCAN single point with density of states (8 atoms, 108 k-points, 864-point k-mesh for the density of states): 12 s on 4 vCPUs (AMD EPYC).", "r²SCAN+SOC single point with density of states (8 atoms, 108 k-points, 864-point k-mesh for the density of states): 17 s on 16 vCPUs (AMD EPYC).", "Together these used 18 vCPU-minutes."]}}